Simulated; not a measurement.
{"formula": "TaS3", "space_group": "P2_1/m", "property": "plasma frequency and Fermi velocity", "method": {"name": "r²SCAN+rVV10", "program": "The DFT code and BoltzTraP2 26.3.1", "known_error": "In our tests on 28 metals, its plasma frequencies missed the measured ones by 13% in the median and were mostly too high, most of all in the magnets Fe and FeSn, at 1.7 and 2.6 times the measured."}, "notes": ["BoltzTraP2 interpolated the bands from 342 irreducible k-points. The sums over the Fermi surface are at 300 K, without spin–orbit coupling. The plasma frequency is Drude's, unscreened. All electrons are taken to have one mean free path λ, which isn't calculated. Correlations that make electrons heavier are left out."], "caution": "Some of these results are doubtful; see the notes after them.", "values": {"plasma_frequency_eV": 2.08, "rms_fermi_velocity_1e5_m_per_s": 5.63, "resistivity_times_mean_free_path_1e-16_ohm_m2": 64.0, "lowest_plasma_frequency_eV": 0.23, "highest_plasma_frequency_eV": 3.55, "resistivity_times_mean_free_path_along_best_axis_1e-16_ohm_m2": 22.0, "resistivity_times_mean_free_path_along_worst_axis_1e-16_ohm_m2": null}, "structure": {"cell": {"a": 9.56, "b": 3.349, "c": 14.738, "beta": 107.66}, "sites": [["Ta", "2e", 0.024, 0.25, 0.3815], ["Ta", "2e", 0.339, 0.25, 0.0409], ["Ta", "2e", 0.3947, 0.25, 0.7023], ["S", "2e", 0.1265, 0.25, 0.5642], ["S", "2e", 0.4051, 0.25, 0.2238], ["S", "2e", 0.4612, 0.25, 0.9062], ["S", "2e", 0.5845, 0.25, 0.4158], ["S", "2e", 0.7705, 0.25, 0.2536], ["S", "2e", 0.7718, 0.25, 0.5997], ["S", "2e", 0.8251, 0.25, 0.0693], ["S", "2e", 0.8398, 0.25, 0.9315], ["S", "2e", 0.9344, 0.25, 0.7343]], "relaxed_in": "r²SCAN+rVV10", "starting_structure": "a measured one from the Crystallography Open Database"}, "ground_state": {"method": "r²SCAN+rVV10", "program": "dft", "energy_above_hull_meV_per_atom": 0, "magnetic_order": "none"}, "notes_on_the_results": {"notes": ["The plasma frequency is 3.55 eV along b, 0.58 along a and 0.23 normal to the ab plane, with a root mean square of 2.08.", "The resistivity times λ is 22.0 × 10⁻¹⁶ Ω m² along b, 874 at 2° from a and 5100 at 2° from the normal to the ab plane, with a harmonic mean of 64.0. A product of over 999 isn't given as a value, since it is only rough, and the k-mesh's noise can make it far too low.", "Its free electrons move almost only along one direction. Such a metal often opens a gap by a Peierls distortion, which needs a larger cell or less symmetry than the relaxation allows."]}, "run_times": {"this_property": ["r²SCAN+rVV10 single point with band energies, 5 runs (24 atoms, 96 k-points): from 28 s (bands at 52 k-points) to 96 s (bands at 320 k-points) on 16 vCPUs, summing to 5.7 min.", "BoltzTraP2, band interpolation and Boltzmann transport, 3 runs (24 atoms, 5 bands): from 2 s (52 irreducible k-points) to 2 s (342 irreducible k-points) on 4 vCPUs (AMD EPYC), summing to 6 s.", "Together these used 92 vCPU-minutes."]}}